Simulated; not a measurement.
{"formula": "AgGaGeS4", "space_group": "I-4", "property": "point defect", "of": {"defect": "Al on Ge's site"}, "method": {"name": "HSE06 supercell at one k-point, with the atoms held where r²SCAN left them after a search in PBEsol, and corrected for its size", "program": "VASP 6.6.1, with our DFT code for the band gap and the permittivities, and pydefect 0.10.1 for the correction", "known_error": "Only two deep acceptors' levels were checked, which were 0.06 and 0.13 eV deeper than measured; it binds localised holes less deeply than our study in r²SCAN, by up to 2 eV in the widest gaps."}, "notes": ["Charges from +3 to −1 were calculated, in a supercell of 56 atoms whose images lie 11.5 Å apart. There, at one mean-value k-point, away from Γ, VASP relaxed 16 defect structures with PBEsol, and then, with r²SCAN, the best at each charge that the defect held. A relaxation stops, often at its first step in the second functional, once it is predicted to gain under 4 meV more in the first or 8 meV in the second, and that gain is counted. One that runs out of steps may have up to 50 meV left. The size correction (after Kumagai and Oba) uses a static permittivity of 8.4 to 8.8 by axis.", "Only the nearest neighbours are listed, so longer bonds may be left out.", "The remaining notes are on the crystal's structure and ground state.", "r²SCAN puts Cu's and Ag's filled d levels too high, so such a compound's gap is typically 0.6 to 1.1 eV too narrow, and can close."], "caution": "Some of these results are doubtful; see the notes after them.", "structure": {"cell": {"a": 5.737, "c": 9.675}, "sites": [["Ag", "2a", 0, 0, 0], ["Ga", "2b", 0, 0, 0.5], ["Ge", "2c", 0, 0.5, 0.25], ["S", "8g", 0.2187, 0.2435, 0.3646]], "relaxed_in": "r²SCAN", "starting_structure": "a calculated one from the Alexandria database"}, "values": {"host_band_gap_eV": 3.07, "stable_charges": [0, -1], "further_charges_may_be_stable": true, "transition_levels": [{"charges": "0/-1", "above_valence_band_eV": 0.4, "below_conduction_band_eV": 2.67}]}, "ground_state": {"method": "r²SCAN", "program": "our DFT code", "energy_above_hull_meV_per_atom": 0, "magnetic_order": "none"}, "notes_on_the_results": {"notes": ["VASP then ran HSE06 on four of the defect's structures and on the perfect cell, with the atoms held. Those are the states that were stable in r²SCAN or might become so, and the hybrid hasn't tested any other charge. The valence-band top is the perfect cell's highest level, moved by r²SCAN's step from its k-point to the true top, and the gap of 3.1 eV is HSE06's by our DFT code.", "As the Fermi level rises through the gap, the defect's charge goes from 0 to −1. (0/−1) lies 0.40 eV above the valence-band top and 2.67 eV below the conduction-band bottom. No positive state was found to be stable in the gap (but no starting structure put a second hole into the first one's distortion).", "Counting from the valence-band top, the study from r²SCAN's energies, in the same gap, has (0/−1) at 0.61 eV. That study's energy at a charge of 0 isn't plain r²SCAN's, whose self-interaction tends to spread a carrier. The trapped hole's energy is taken from its orbital, as calculated in the same structure without that carrier.", "At a charge of −1, it has 4 S at 2.25 Å, where Ge had 4 S at 2.23 Å. At a charge of 0, with one unpaired electron and 63% of the atoms' spin on one Ag and two S, it has 4 S at 2.24 to 2.30 Å, where Ge had 4 S at 2.23 Å.", "With self-interaction taken out, the study in r²SCAN traps a hole 0.61 eV from the valence-band top, at a charge of 0. Methods can differ by half an eV or more on such a carrier, even on one structure.", "HSE06 often makes so wide a gap too narrow, by a few tenths of an eV or, in the widest, by over 2 eV, so levels may lie further from one edge or both than is given, and one just inside the true gap may be missed.", "The remaining notes are on the crystal's structure and ground state.", "Learned potentials relaxed some other structures of this formula and put them higher, and DFT didn't calculate them, so one may still be lower."]}, "run_times": {"this_property": ["Our DFT code, r²SCAN single point (7 atoms, 4×4×4 k-mesh): 5 s on 4 vCPUs (AMD EPYC).", "Our DFT code, HSE06 single point with band energies (7 atoms, 4×4×4 k-mesh, bands at 3 k-points): 47 s on 16 vCPUs (AMD EPYC).", "Our DFT code, r²SCAN single point with band energies (7 atoms, 5×5×5 k-mesh, bands at 4 k-points): 8 s on 4 vCPUs (AMD EPYC).", "Our DFT code, r²SCAN DFPT Γ-point phonons, permittivity and Born charges with their ground state (7 atoms, 5×5×5 k-mesh, further k-points of its own for the field's response): 24 s on 16 vCPUs (AMD EPYC).", "pydefect, finite-size charge corrections, 23 runs: 2 to 4 s each on 4 vCPUs, summing to 55 s.", "Its runs, timed or not, include those on the perfect crystal, and the semilocal search for the defect's structures."]}}